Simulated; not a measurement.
{"formula": "Na2CeNdSe4", "space_group": "P2/m", "property": "refractive index and optical absorption", "method": {"name": "r²SCAN+rVV10 by independent particles, moved to HSE06's gap, without excitons, local fields, phonons or spin–orbit coupling", "program": "our DFT code", "known_error": "We have no test on magnets or with 4f electrons held in the core, and in our tests on 54 other crystals with direct gaps over 1.2 eV, it missed the refractive index measured below the gap by 3% on average."}, "notes": ["Spin–orbit coupling, which is left out, splits a partly filled f shell, and may change the gap and this spectrum markedly.", "The onsets share the error of HSE06's gap. We have no test on such magnets, and in our tests on 44 magnetic insulators of 3d metals HSE06 missed the measured gap by 0.7 eV on average.", "Coordinates of k are in the reciprocal axes of the conventional cell.", "The remaining notes are on the crystal's structure and ground state.", "Nd is calculated as trivalent, with its 4f electrons held in the core, so their moment and levels are left out. Its PAW file is pslibrary's, regenerated with an added f projector that was set by agreement with VASP.", "r²SCAN leaves the 4f electron of trivalent Ce at the Fermi level, which can make an insulator a metal. A partly filled 4f shell has several states in r²SCAN, and a calculation can end in one that is up to 0.1 eV per atom above the lowest.", "Beside the open 4f shell of trivalent Ce, Eu or Yb, the gap in r²SCAN+rVV10 usually opens at the 4f levels, and was 4 to 8 times too narrow in our tests on five oxides.", "r²SCAN+rVV10 can choose the wrong magnetic order, or give one to a crystal that really has none."], "caution": "Some of these results are doubtful; see the notes after them.", "structure": {"cell": {"a": 7.29, "b": 4.274, "c": 7.403, "beta": 109.77}, "sites": [["Na", "1a", 0, 0, 0], ["Na", "1f", 0, 0.5, 0.5], ["Ce", "1e", 0.5, 0.5, 0], ["Nd", "1g", 0.5, 0, 0.5], ["Se", "2m", 0.2595, 0, 0.7518], ["Se", "2n", 0.2597, 0.5, 0.2545]], "relaxed_in": "r²SCAN+rVV10", "starting_structure": "a calculated one from the Alexandria database"}, "values": {"refractive_index_at_long_wavelengths": 2.19, "electronic_permittivity": 4.8, "refractive_index_at_589_nm": 2.27, "refractive_index_at_589_nm_by_polarisation": {"perpendicular to the bc plane": 2.18, "along b": 2.31, "along c": 2.32}, "birefringence_at_long_wavelengths": 0.111, "birefringence_at_589_nm": 0.133, "abbe_number": null, "onset_of_direct_absorption_at_1_per_μm_eV": 2.84, "onset_above_band_gap_eV": 0.17, "onset_of_direct_absorption_at_10_per_μm_eV": 4.8, "direct_absorption_at_589_nm_per_μm": 0, "efficiency_of_an_ideal_solar_cell_0.5_μm_thick_by_direct_absorption_percent": 5.0}, "ground_state": {"method": "r²SCAN+rVV10", "program": "our DFT code", "energy_above_hull_meV_per_atom": 0, "magnetic_order_without_the_4f_moments_of_Nd": "ferromagnetic", "kind_of_order_is_decided_in_this_method": false}, "notes_on_the_results": {"notes": ["Every transition is moved up by 1.92 eV, which makes the least direct gap 2.67 eV, as in HSE06. That is also its band gap, to within 0.02 eV.", "The transition across r²SCAN+rVV10's least direct gap, at the zone-boundary point k = (0.5, 0.5, −0.5), is weak: its Kane energy 2|p|²/m is 0.04 eV, as a mean over polarisations. That is summed over the 2 transitions within about 0.03 eV of the lowest. The first transition at that point whose mean Kane energy is 1 eV or more lies 2.15 eV higher.", "Some polarisation reaches 1 per μm at 2.79 eV, but from 3.99 to 4.52 eV none does, and only at 4.63 eV do they all. The first polarisation lies perpendicular to the ab plane and the last at 29° from c, 47° apart. In between, the strongest absorption falls back to 0.34 per μm, at 3.64 eV.", "Up to 10 eV, the mean ε₂, smoothed by 0.1 eV, has peaks of 0.21 at 3.0 eV, 7.9 at 5.5 eV and 9.7 at 8.0 eV.", "The mean index rises by 0.0706 from 656 to 486 nm, for an Abbe number of 18.0, which doesn't count, since the crystal absorbs at or near those wavelengths.", "The mean indices, the absorption, its onsets and the efficiency are from n and k averaged over the three principal polarisations, whose permittivities are the eigenvalues of the complex tensor. The electronic permittivity is the mean of those eigenvalues in the static limit, and so needn't be the mean index squared.", "Sunlight (AM1.5G) offers 4.4 mA/cm² above the band gap of 2.66 eV, of which a film 500 nm thick on a mirror, with no reflection at its front, absorbs 2.3. With only the radiative loss of a perfect absorber with that gap, a film's efficiency would be 5.0%. That is as uncertain as the absorption near the edge.", "The shift exceeds the gap that it corrects, so the strength of the absorption near the edge is uncertain. Where that absorption is strong, the index is uncertain too, even at long wavelengths. A first run for the spectrum, which isn't listed, settled in another electronic state. It was repeated from the ground state's saved density, and its time includes finding that density again. That density is from an SCF without the optical output, with a smearing of 0.05 eV, starting moments of up to 1.01 μB (the ground state's reach 1.01) and the setting mixing: {negative_modes: turned}. The listed iterations are the optical run's alone. In a magnet one shift for all transitions is crude, and those within an ion's own shell, which colour many such crystals, are missing. The 4f electrons of Nd are held in the core, so every transition from or to them is missing, and the real crystal can absorb light below these onsets. r²SCAN+rVV10 misplaces the f levels of Ce, so the transitions from or to them are unreliable.", "A weaker band lies below the main absorption, and the onset at 1 per μm may be either's.", "The remaining notes are on the crystal's structure and ground state.", "The magnetic order is undecided, since the lowest states are too close to rank with confidence.", "The magnetic order is in doubt, since the runs that ranked the orders may have filled the orbitals differently."]}, "run_times": {"this_property": ["Our DFT code, HSE06 single point with band energies, with its SCF unconverged (8 atoms, 45 k-points, bands at 8 k-points, spin-polarised): 71 s on 16 vCPUs (Intel Xeon).", "Our DFT code, HSE06 single point with band energies (8 atoms, 45 k-points, bands at 8 k-points, spin-polarised): 6.0 min on 16 vCPUs (Intel Xeon).", "Our DFT code, r²SCAN+rVV10 single point with independent-particle optics, 2 runs (8 atoms, 168 k-points, spin-polarised): 80 s (1 k-point for the optics, 30 empty bands) and 16 min (57 empty bands, k·p interpolation between the k-points) on 16 vCPUs (Intel Xeon).", "Together these used 6.5 vCPU-hours."]}}